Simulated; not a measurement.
{"formula": "K2Na3AuO4", "space_group": "C2/m", "property": "relaxed structure and formation energy", "method": {"name": "r²SCAN", "program": "our DFT code", "known_error": "On oxides and halides in our tests, it missed measured formation enthalpies by 0.07 eV per atom and volumes by 1% on average. Its competing phases and elements may have used any of our builds. Put on one zero, their energies agreed within 0.13 meV per atom in nine of ten, but about one magnetic run in fifty ended in another state."}, "notes": ["A learned potential took the relaxation's first steps, and DFT finished it. No distortion of lower symmetry was looked for, except any that an order of spins or orbitals brings, so the crystal may be unstable against one.", "The values with spin–orbit coupling rest on a further run, with no atom moved. All the others leave it out. In our tests on six compounds, our DFT code and VASP differed by 0.01 eV per atom on average in the coupling's effect on the formation energy.", "The hull is built from a list of measured and predicted phases of these elements, in the same method. Most of those were relaxed by a learned potential and then loosely by DFT, which in a few left the potential's cell as it was.", "In our tests the cohesive energies of 22 transition metals missed by 0.4 eV per atom on average, and a compound carries its elements' errors in proportion.", "A label such as Na1 counts that element's sites, in the structure's order.", "The formation energy is relative to bcc K, bcc Na, fcc Au and O₂ molecules.", "Our list of phases has no other structure of this formula, so none was compared.", "In our tests on compounds of Rh, Ir, Pd, Pt or Au with oxygen or a halogen, the gap in r²SCAN was typically 30 to 50% narrower than HSE06's, which may itself be too wide."], "values": {"formation_energy_eV_per_atom": -1.23, "energy_above_hull_meV_per_atom": 4, "cohesive_energy_eV_per_atom": 3.2, "band_gap_eV": 2.23, "gap_is_direct": false, "least_direct_gap_eV": 2.51, "density_g_per_cm3": 4.1, "volume_Å3_per_atom": 16.53, "magnetic_order": "none", "formation_energy_with_spin_orbit_eV_per_atom": -1.241, "band_gap_with_spin_orbit_eV": 2.18, "least_direct_gap_with_spin_orbit_eV": 2.44, "dimensions_of_bonding": 3, "is_polar": false, "nearest_neighbours_Å": {"Au–O": 2.04, "Na–O": 2.29, "K–O": 2.62}, "neighbours": {"K": "4 O (2 at 2.62 and 2 at 2.66 Å) [KO₄, with angles of 86, 91, 105 and 158°]", "Na1": "4 O at 2.29 Å [NaO₄ square, angles 77 to 103°]", "Na2": "4 O (2 at 2.30 and 2 at 2.34 Å) [NaO₄, with angles of 79, 97, 108 and 147°]", "Au": "4 O at 2.04 Å [AuO₄ square]", "O": "1 Au at 2.04 Å, 3 Na (1 at 2.29, 1 at 2.30 and 1 at 2.34 Å) and 2 K at 2.62 and 2.66 Å"}, "shortest_distances_of_other_pairs_Å": {"Na–Na": 3.09, "Na–Au": 3.2, "K–K": 3.2, "K–Na": 3.21, "K–Au": 3.53}, "lowest_mixture_of_other_formulas": [{"formula": "K3AuO3", "space_group": "P2_1/c", "share_of_atoms": 0.467, "formation_energy_eV_per_atom": -1.16, "structure_is_by_analogy": true}, {"formula": "Na5AuO4", "space_group": "Fddd", "share_of_atoms": 0.333, "formation_energy_eV_per_atom": -1.266, "structure_is_by_analogy": true}, {"formula": "Na2O", "space_group": "Fm-3m", "share_of_atoms": 0.2, "formation_energy_eV_per_atom": -1.356, "structure_is_from": "the Materials Project"}], "energy_above_that_mixture_meV_per_atom": 4}, "structure": {"cell": {"a": 5.753, "b": 10.55, "c": 5.901, "beta": 112.65}, "sites": [["K", "4g", 0, 0.3163, 0], ["Na", "2a", 0, 0, 0], ["Na", "4h", 0, 0.1971, 0.5], ["Au", "2d", 0, 0.5, 0.5], ["O", "8j", 0.2438, 0.3651, 0.707]], "relaxed_in": "r²SCAN", "before_relaxation": {"source": "a calculated one, made by putting other elements into a structure from the Materials Project or the Crystallography Open Database and relaxing it with the learned potential PET-OMat", "space_group": "C2/m", "cell": {"a": 5.917, "b": 10.667, "c": 5.93, "beta": 112.43}, "sites": [["K", "4g", 0, 0.3188, 0], ["Na", "2a", 0, 0, 0], ["Na", "4h", 0, 0.198, 0.5], ["Au", "2d", 0, 0.5, 0.5], ["O", "8j", 0.2423, 0.3658, 0.7071]]}}, "notes_on_the_results": {"notes": ["Through its 4 O, Na1 shares edges with 2 Au, and corners with 8 Na (Na–O–Na 103 to 165°). Through its 4 O, Na2 shares edges with 2 Na and 1 Au, and corners with 4 Na (Na–O–Na 103 to 165°) and 2 Au. Through its 4 O, Au shares edges with 4 Na, and corners with 4 Na. That count leaves out K.", "The relaxed crystal is itself among the listed phases, one from our own calculations.", "No moments survive from a start with parallel spins.", "The band gap is indirect, from the zone-boundary point k = (0, 1, 0.5) to Γ. The least direct gap lies at a point near k = (0, 0.81, 0.5). Here k is in the reciprocal axes of the conventional cell."]}, "run_times": {"relaxation_and_ground_state": ["Our DFT code, r²SCAN single point, 3 runs (10 atoms): from 8 s (36 k-points) to 23 s (240 k-points) on 4 vCPUs (Intel Xeon), summing to 48 s.", "Our DFT code, r²SCAN relaxation (10 atoms, 4×4×4 k-mesh, 5 steps): 29 s on 4 vCPUs (Intel Xeon).", "Our DFT code, r²SCAN single point with band energies (10 atoms, 4×4×4 k-mesh, bands at 137 k-points): 7 s on 16 vCPUs (AMD EPYC).", "Our DFT code, r²SCAN single point with band energies, 2 runs (10 atoms, 4×4×4 k-mesh): 14 s (bands at 34 k-points) and 17 s (bands at 46 k-points) on 4 vCPUs (Intel Xeon).", "Our DFT code, r²SCAN+SOC single point with band energies (10 atoms, 36 k-points, bands at 12 k-points): 7 s on 16 vCPUs (AMD EPYC).", "Together these used 11 vCPU-minutes."]}}